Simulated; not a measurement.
{"material": "amorphous Ta₈₄Sc₁₀Mg₆ oxide", "family": "amorphous high-κ oxides", "design": {"base": "Ta", "second": "Sc", "second_percent": 10, "third": "Mg", "third_percent": 6, "fourth": null, "fourth_percent": 0, "nitrogen": 0}, "nominal_atomic_percent": {"Mg": 1.81, "O": 69.79, "Sc": 3.02, "Ta": 25.38}, "method": "One cell of this glass, which learned potentials quenched from the melt and DFT then relaxed. One cell's values scatter about the glass's. Springs kept the hot anions from pairing. So fast a quench leaves more disorder than a real glass has, and the composition may really crystallise or unmix. VASP then calculated the cells in r²SCAN+rVV10 at one k-point, without spin. A cell counts as relaxed if no force is over 0.15 eV/Å. A learned potential proposes how the ions follow a strain or a field, and directions in which it slides are pinned. That can leave one cell's modulus a fifth too high. The moduli are Voigt's averages, an upper bound. Neighbours are counted within 1.32 times the cation's usual distance to its three nearest anions, and their means are over the cations. The mean bond length averages each kind of bond's median. The formation energy is from the elements' crystals and molecules, whose runs had their own cutoff and k-meshes, with no correction. The electrons' responses are plain r²SCAN's. The spectrum is of independent electrons on a finer mesh, with the empty bands raised by HSE06's shift. Tauc's line is fitted where α is 30,000 to 200,000 per cm, and no gap is given where it ends well below the cells' lowest transitions. The index is at 633 nm, from ε∞ in a finite field, with that spectrum's dispersion.", "check_against_measurements": {"summary": "Against measurements on dense films and bulk glasses of oxides and oxynitrides, this method's mean error, and its root-mean-square error in a change, were: density 1% low and 5% (45 cases); Young's modulus 18% low and 21% (29 cases); index 1% high and 3% (34 cases); dielectric constant κ 3% low and 37% (76 cases); Tauc gap 13% low and 23% (31 cases, and 1 with no value). Over amorphous materials of all sorts, they were 1% high and 2% for 50 bond lengths, and 1% high and 13% for 53 coordination numbers. No formation energy or thermal conductivity was compared.", "properties": {"density": {"bar": "met", "least_change_taken_as_resolved": "12%"}, "Young's modulus": {"bar": "missed, with an error in a change of 21% (23% among films), against a bar of 11% and 64% for predicting no change", "least_change_taken_as_resolved": "26%"}, "refractive index": {"bar": "missed, with an error in a change of 4.1% among films, against a bar of 3.5% and 19% for predicting no change", "least_change_taken_as_resolved": "7%"}, "dielectric constant κ": {"bar": "missed, with an error in a change of 37% (45% among films), against a bar of 15% and 90% for predicting no change", "least_change_taken_as_resolved": "57%"}, "Tauc gap": {"bar": "missed, with an error in a change of 23%, against a bar of 9% and 39% for predicting no change", "least_change_taken_as_resolved": "26%"}, "mean bond length": {"bar": "missed, with an error in a change of 2.7% among films, against a bar of 2% and 22% for predicting no change", "least_change_taken_as_resolved": "4%"}, "mean coordination number": {"bar": "missed, with an error in a change of 13% (15% among films), against a bar of 10% and 69% for predicting no change", "least_change_taken_as_resolved": "17%"}}}, "atoms_in_the_cell": {"Mg": 2, "O": 69, "Sc": 3, "Ta": 25}, "density_g_per_cm3": 7.132, "youngs_modulus_gpa": 109.629, "mean_coordination": 5.567, "mean_bond_length_angstrom": 1.977, "formation_energy_ev_per_atom": -3.092, "static_dielectric_constant": 19.251, "refractive_index": 2.095, "tauc_gap_ev": 4.739, "bulk_modulus_gpa": 75.285, "shear_modulus_gpa": 43.597, "electronic_dielectric_constant": 4.211, "hse06_gap_between_levels_at_gamma_ev": 4.775, "failures": [], "structure_from_the_learned_potential": {"cubic_cell_side_angstrom": 11.118, "positions_angstrom": {"Mg": [[1.327, 10.102, 1.6], [5.47, 9.469, 7.199]], "O": [[1.899, 6.672, 7.728], [5.924, 5.986, 1.657], [0.916, 3.189, 6.806], [10.945, 9.371, 8.379], [4.05, 4.649, 3.33], [4.665, 1.983, 1.024], [8.27, 6.332, 0.485], [5.439, 8.898, 5.23], [5.758, 0.189, 6.536], [2.611, 0.69, 1.691], [0.862, 8.23, 0.93], [7.462, 10.034, 7.913], [0.327, 0.046, 2.928], [2.153, 8.555, 9.742], [9.115, 5.063, 8.585], [9.917, 2.746, 9.246], [3.418, 3.001, 9.763], [9.207, 9.828, 2.04], [2.563, 6.094, 10.734], [7.357, 1.492, 5.347], [1.617, 6.119, 2.584], [7.263, 8.13, 2.845], [8.773, 3.839, 11.095], [9.889, 1.824, 4.024], [9.481, 8.648, 10.798], [4.442, 2.686, 7.113], [6.029, 4.4, 10.297], [8.001, 1.431, 7.943], [2.483, 9.83, 3.433], [4.124, 8.286, 8.154], [9.412, 3.295, 6.159], [10.093, 1.457, 0.904], [5.289, 10.331, 9.0], [4.204, 5.234, 8.362], [3.153, 7.754, 5.0], [5.032, 10.35, 2.686], [4.225, 9.341, 0.281], [6.021, 6.388, 4.545], [4.175, 7.716, 2.4], [0.971, 0.848, 5.589], [2.325, 3.658, 1.587], [6.8, 3.815, 7.737], [4.92, 6.976, 10.3], [6.912, 8.573, 0.453], [2.512, 10.694, 7.905], [1.167, 9.069, 6.141], [10.995, 4.443, 4.148], [5.946, 1.851, 9.367], [9.75, 7.047, 2.573], [11.063, 6.71, 10.1], [3.407, 0.368, 10.511], [8.818, 0.209, 10.004], [0.371, 10.489, 10.856], [6.868, 3.712, 2.114], [1.657, 2.747, 4.019], [8.555, 7.007, 5.261], [2.2, 5.374, 5.183], [0.409, 0.892, 8.47], [7.915, 9.739, 5.145], [0.806, 4.343, 9.336], [3.964, 1.169, 4.617], [8.244, 4.827, 3.826], [7.884, 1.17, 2.637], [6.395, 0.03, 0.111], [11.073, 6.808, 5.251], [9.879, 11.019, 6.503], [1.129, 2.034, 10.635], [5.998, 3.37, 4.583], [10.968, 4.994, 0.791]], "Sc": [[2.095, 0.704, 3.786], [7.972, 2.694, 3.84], [1.588, 2.7, 8.649]], "Ta": [[5.123, 3.514, 8.803], [2.801, 2.279, 0.474], [1.637, 7.161, 5.942], [6.953, 0.265, 9.378], [7.136, 8.059, 4.633], [10.531, 0.97, 10.21], [9.727, 5.983, 4.093], [10.298, 4.734, 10.074], [9.636, 0.524, 2.448], [8.626, 8.149, 1.262], [7.261, 4.723, 0.543], [5.902, 4.919, 3.425], [1.137, 6.363, 0.768], [0.072, 2.759, 5.241], [3.44, 9.99, 9.353], [2.176, 4.561, 3.519], [4.76, 0.075, 1.022], [0.626, 10.656, 6.998], [8.614, 3.337, 7.84], [8.018, 0.012, 6.426], [5.295, 1.795, 5.68], [3.361, 6.752, 9.017], [4.041, 8.924, 3.781], [5.298, 7.733, 0.775], [0.118, 8.67, 10.043]]}}, "structure_relaxed_by_dft": {"cubic_cell_side_angstrom": 11.06, "positions_angstrom": {"Mg": [[1.343, 10.023, 1.596], [5.463, 9.391, 7.195]], "O": [[1.839, 6.641, 7.727], [5.909, 5.96, 1.657], [0.897, 3.191, 6.772], [10.913, 9.323, 8.325], [4.015, 4.676, 3.308], [4.66, 2.019, 1.053], [8.245, 6.271, 0.462], [5.459, 8.893, 5.229], [5.747, 0.195, 6.57], [2.61, 0.689, 1.684], [0.846, 8.177, 0.917], [7.45, 9.94, 7.847], [0.327, 0.031, 2.906], [2.169, 8.494, 9.71], [9.041, 5.033, 8.543], [9.862, 2.722, 9.187], [3.409, 3.016, 9.743], [9.156, 9.757, 2.004], [2.561, 6.025, 10.706], [7.287, 1.49, 5.311], [1.56, 6.136, 2.624], [7.157, 8.089, 2.77], [8.697, 3.759, 11.026], [9.811, 1.798, 4.011], [9.407, 8.61, 10.685], [4.319, 2.643, 7.1], [5.985, 4.386, 10.224], [7.97, 1.418, 7.894], [2.464, 9.759, 3.425], [4.1, 8.237, 8.115], [9.35, 3.313, 6.091], [10.059, 1.473, 0.911], [5.292, 10.229, 8.997], [4.174, 5.211, 8.289], [3.182, 7.722, 5.037], [5.038, 10.281, 2.691], [4.193, 9.326, 0.316], [5.983, 6.4, 4.536], [4.114, 7.66, 2.399], [0.974, 0.863, 5.549], [2.29, 3.698, 1.573], [6.727, 3.774, 7.633], [4.877, 6.955, 10.271], [6.882, 8.541, 0.378], [2.526, 10.642, 7.847], [1.159, 9.024, 6.073], [10.938, 4.413, 4.091], [5.909, 1.832, 9.293], [9.703, 7.01, 2.542], [11.004, 6.643, 10.072], [3.427, 0.416, 10.449], [8.793, 0.195, 9.949], [0.408, 10.43, 10.795], [6.802, 3.664, 2.114], [1.648, 2.728, 3.986], [8.515, 6.992, 5.245], [2.201, 5.328, 5.2], [0.436, 0.9, 8.424], [7.941, 9.744, 4.997], [0.814, 4.319, 9.264], [3.963, 1.105, 4.598], [8.154, 4.829, 3.798], [7.814, 1.148, 2.6], [6.397, 0.057, 0.123], [11.014, 6.757, 5.231], [9.838, 10.988, 6.47], [1.129, 2.046, 10.581], [5.922, 3.365, 4.588], [10.904, 4.898, 0.8]], "Sc": [[2.085, 0.691, 3.769], [7.894, 2.676, 3.8], [1.625, 2.686, 8.581]], "Ta": [[5.088, 3.503, 8.738], [2.8, 2.293, 0.48], [1.642, 7.096, 5.928], [6.935, 0.251, 9.314], [7.118, 8.05, 4.582], [10.502, 0.97, 10.162], [9.675, 5.954, 4.075], [10.242, 4.67, 10.026], [9.579, 0.511, 2.436], [8.569, 8.095, 1.225], [7.211, 4.671, 0.545], [5.872, 4.917, 3.424], [1.117, 6.293, 0.782], [0.067, 2.728, 5.21], [3.427, 9.944, 9.322], [2.144, 4.552, 3.499], [4.767, 0.108, 1.04], [0.634, 10.594, 6.958], [8.558, 3.324, 7.776], [7.971, 0.0, 6.364], [5.249, 1.791, 5.679], [3.33, 6.716, 8.994], [4.035, 8.877, 3.783], [5.273, 7.713, 0.802], [0.113, 8.609, 10.0]]}}, "run_times": ["melt and quench on the learned potential PET-MAD-S 1.6 (with VASP's single points, to correct its pressure), 6 runs (97 to 99 atoms): 4,675 to 6,058 s each on 4 vCPUs (Intel Xeon).", "r²SCAN+rVV10 relaxation in VASP, 6 runs (97 to 99 atoms): 393 to 3,714 s each on 16 vCPUs (AMD EPYC, Intel Xeon).", "r²SCAN response to a field in VASP, 4 runs (97 to 99 atoms): 1,212 to 2,740 s each on 16 vCPUs (AMD EPYC, Intel Xeon).", "r²SCAN+rVV10 force constants in VASP, 4 runs (97 to 99 atoms): 459 to 1,140 s each on 16 vCPUs (AMD EPYC).", "r²SCAN+rVV10 elastic constants in VASP, 6 runs (97 to 99 atoms): 741 to 1,025 s each on 16 vCPUs (AMD EPYC).", "HSE06 levels in VASP, 4 runs (97 to 99 atoms): 146 to 373 s each on 16 vCPUs (AMD EPYC, Intel Xeon).", "r²SCAN optical spectrum in VASP, 4 runs (97 to 99 atoms): 588 to 703 s each on 16 vCPUs (AMD EPYC, Intel Xeon).", "r²SCAN response to a field in VASP (again, by damped steps, as the Born charges had missed their sum rule) (97 atoms): 2,419 s on 16 vCPUs (AMD EPYC)."]}